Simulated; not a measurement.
{"formula": "CuAl2AsSe2", "space_group": "I-4m2", "property": "elastic stiffness", "method": {"name": "r²SCAN, from the stresses under strains of about 1% with the atoms relaxed, at 0 K", "program": "dft", "known_error": "In our tests of r²SCAN on semiconductors and insulators without moments, the bulk modulus was typically 6% from the measured one (167 crystals), and the shear modulus 4%, mostly too high (57)."}, "notes": ["The constants are the independent ones, in Voigt's notation, with x along a and y in the plane of a and b.", "The first three moduli are a polycrystal's, as Hill's means of Reuss's and Voigt's bounds, and they give the sound speeds and the Debye temperature. The hydrostatic bulk modulus is a single crystal's, in the limit of zero pressure. The minimum conductivity is Cahill's estimate of what vibrations alone would carry in the same solid fully disordered, at high temperature, and isn't the crystal's.", "An elastically stable crystal can still have unstable vibrations.", "The remaining notes are on the crystal's structure and ground state.", "r²SCAN puts Cu's and Ag's filled d levels too high, so such a compound's gap is typically 0.6 to 1.1 eV too narrow, and can close."], "values": {"bulk_modulus_GPa": 73.2, "shear_modulus_GPa": 34.7, "young_modulus_GPa": 89.9, "poisson_ratio": 0.3, "elastically_stable": true, "elastic_constants_GPa": {"C11": 132, "C12": 32.7, "C13": 57.0, "C33": 101, "C44": 44.4, "C66": 22.1}, "density_g_per_cm3": 4.4, "hydrostatic_bulk_modulus_GPa": 73.2, "bulk_modulus_bounds_GPa": [73.2, 73.2], "shear_modulus_bounds_GPa": [32.6, 36.8], "universal_anisotropy_index": 0.64, "bulk_over_shear_modulus": 2.11, "young_moduli_along_x_y_z_GPa": [100, 100, 62.0], "linear_compressibilities_along_x_y_z_per_TPa": [4.34, 4.34, 4.98], "longitudinal_sound_speed_km_per_s": 5.21, "transverse_sound_speed_km_per_s": 2.81, "mean_sound_speed_km_per_s": 3.13, "debye_temperature_K": 333, "minimum_lattice_thermal_conductivity_W_per_m_K": 0.77}, "structure": {"cell": {"a": 3.954, "c": 16.907}, "sites": [["Cu", "2a", 0, 0, 0], ["Al", "4e", 0, 0, 0.3344], ["As", "2c", 0, 0.5, 0.25], ["Se", "4f", 0, 0.5, 0.5819]], "relaxed_in": "r²SCAN", "starting_structure": "a calculated one, made by putting other elements into a structure from the Materials Project or the Crystallography Open Database and relaxing it with the learned potential PET-OMat"}, "ground_state": {"method": "r²SCAN", "program": "dft", "energy_above_hull_meV_per_atom": 13, "magnetic_order": "none"}, "run_times": {"this_property": ["r²SCAN relaxation in a fixed cell for the elastic constants, 5 runs (6 atoms, 128 k-points): from 15 s (2 steps) to 30 s (5 steps) on 4 vCPUs (AMD EPYC), summing to 1.9 min."]}}